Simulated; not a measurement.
{"series": "V on Si's site in β-Si3N4, at each charge, as a scatterer of heat", "what_changes": "the charge", "about": "These values are gathered from the members' own records, and the series may have further members that aren't given here. A pair of members is compared in the methods that have both. The methods disagree on it if two put it in opposite orders, each by more than any stated margin, and it's otherwise too close to tell if one is within that margin. Signs are counted likewise. A percentage is null where the mean size is within the margin. Agreement between methods doesn't show that they're right.", "quantities": [{"quantity": "the thermal resistivity that 1e20 defects per cm³ add at 300 K, in m K/kW", "methods_and_checks": ["Each value is from VASP's force constants in that method, our T-matrix for one defect, and phono3py's Boltzmann equation, with our own sum over the three lowest branches. HSE06 and PBEsol take part of their force constants from r²SCAN, so the three aren't independent. Scattering by free carriers is left out, and for dopants that give them the measured added resistivity is typically four times r²SCAN's. For other impurities r²SCAN's is typically off by a factor of 1.6, either way. Both missed our pass mark of 1.5. Defects nearly always lower the conductivity, so the tally of signs says little here."], "members": [{"member": "a charge of +1", "note": "Our conductivity of pure β-Si3N4 is 1.5 to 2 times the measured one.", "r²SCAN": 3.21, "HSE06": 3.01, "PBEsol": 3.79}, {"member": "a charge of −1", "note": "Our conductivity of pure β-Si3N4 is 1.5 to 2 times the measured one.", "r²SCAN": 6.57, "HSE06": 6.47, "PBEsol": 8.07}], "agreement": {"all methods": {"on_each_member's_sign": {"agree": 2, "disagree": 0}, "on_each_pair's_order": {"agree": 1, "disagree": 0}}, "HSE06 against r²SCAN": {"on_each_member's_sign": {"agree": 2, "disagree": 0}, "on_each_pair's_order": {"agree": 1, "disagree": 0}, "mean_difference": -0.15, "mean_absolute_difference_as_percent_of_the_mean_size": 3.1, "mean_absolute_difference_in_changes_between_members_as_percent_of_their_mean_size": 3.0}, "PBEsol against r²SCAN": {"on_each_member's_sign": {"agree": 2, "disagree": 0}, "on_each_pair's_order": {"agree": 1, "disagree": 0}, "mean_difference": 1.04, "mean_absolute_difference_as_percent_of_the_mean_size": 21.3, "mean_absolute_difference_in_changes_between_members_as_percent_of_their_mean_size": 27.4}}}, {"quantity": "the fall in the conductivity, as a mean over directions, at 300 K with 1e20 defects per cm³, in per cent", "methods_and_checks": ["Each value is from VASP's force constants in that method, our T-matrix for one defect, and phono3py's Boltzmann equation, with our own sum over the three lowest branches. HSE06 and PBEsol take part of their force constants from r²SCAN, so the three aren't independent. Scattering by free carriers is left out, and for dopants that give them the measured added resistivity is typically four times r²SCAN's. For other impurities r²SCAN's is typically off by a factor of 1.6, either way. Both missed our pass mark of 1.5. Defects nearly always lower the conductivity, so the tally of signs says little here."], "members": [{"member": "a charge of +1", "note": "Our conductivity of pure β-Si3N4 is 1.5 to 2 times the measured one.", "r²SCAN": 40.0, "HSE06": 38.4, "PBEsol": 38.5}, {"member": "a charge of −1", "note": "Our conductivity of pure β-Si3N4 is 1.5 to 2 times the measured one.", "r²SCAN": 57.8, "HSE06": 57.3, "PBEsol": 57.1}], "agreement": {"margin": 1.0, "all methods": {"on_each_member's_sign": {"agree": 2, "disagree": 0}, "on_each_pair's_order": {"agree": 1, "disagree": 0}}, "HSE06 against r²SCAN": {"on_each_member's_sign": {"agree": 2, "disagree": 0}, "on_each_pair's_order": {"agree": 1, "disagree": 0}, "mean_difference": -1.05, "mean_absolute_difference_as_percent_of_the_mean_size": 2.1, "mean_absolute_difference_in_changes_between_members_as_percent_of_their_mean_size": 6.2}, "PBEsol against r²SCAN": {"on_each_member's_sign": {"agree": 2, "disagree": 0}, "on_each_pair's_order": {"agree": 1, "disagree": 0}, "mean_difference": -1.1, "mean_absolute_difference_as_percent_of_the_mean_size": 2.2, "mean_absolute_difference_in_changes_between_members_as_percent_of_their_mean_size": 4.5}}}, {"quantity": "the guest's mean stiffness against being moved alone, as a change in per cent from that of the atom that it replaces", "methods_and_checks": ["Each value is from VASP's force constants in that method, our T-matrix for one defect, and phono3py's Boltzmann equation, with our own sum over the three lowest branches. HSE06 and PBEsol take part of their force constants from r²SCAN, so the three aren't independent. Scattering by free carriers is left out, and for dopants that give them the measured added resistivity is typically four times r²SCAN's. For other impurities r²SCAN's is typically off by a factor of 1.6, either way. Both missed our pass mark of 1.5."], "members": [{"member": "a charge of +1", "note": "Our conductivity of pure β-Si3N4 is 1.5 to 2 times the measured one.", "r²SCAN": 10.0, "HSE06": 13.0, "PBEsol": 10.0}, {"member": "a charge of −1", "note": "Our conductivity of pure β-Si3N4 is 1.5 to 2 times the measured one.", "r²SCAN": -32.0, "HSE06": -32.0, "PBEsol": -31.0}], "agreement": {"margin": 2.0, "all methods": {"on_each_member's_sign": {"agree": 2, "disagree": 0}, "on_each_pair's_order": {"agree": 1, "disagree": 0}}, "HSE06 against r²SCAN": {"on_each_member's_sign": {"agree": 2, "disagree": 0}, "on_each_pair's_order": {"agree": 1, "disagree": 0}, "mean_difference": 1.5, "mean_absolute_difference_as_percent_of_the_mean_size": 7.1, "mean_absolute_difference_in_changes_between_members_as_percent_of_their_mean_size": 7.1}, "PBEsol against r²SCAN": {"on_each_member's_sign": {"agree": 2, "disagree": 0}, "on_each_pair's_order": {"agree": 1, "disagree": 0}, "mean_difference": 0.5, "mean_absolute_difference_as_percent_of_the_mean_size": 2.4, "mean_absolute_difference_in_changes_between_members_as_percent_of_their_mean_size": 2.4}}}]}